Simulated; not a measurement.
{"formula": "Cu3PSe2S2", "space_group": "Pmn2_1", "property": "point defect", "of": {"defect": "Mg on Cu's site", "site": ["Cu", "2a", 0, 0.1721, 0]}, "method": {"name": "HSE06 supercell at one k-point, with the atoms held where r²SCAN left them after a search in PBEsol, and corrected for its size", "program": "VASP 6.6.1, with our DFT code for the band gap and the permittivities, and pydefect 0.10.1 for the correction"}, "notes": ["This Mg has its usual valence at a charge of +1, so at −1 the last electrons may be trapped on the host's atoms beside it, or lie in its own 3s shell. Only the nearest neighbours are listed, so longer bonds may be left out.", "The remaining notes are on the crystal's structure and ground state.", "r²SCAN puts Cu's and Ag's filled d levels too high, so such a compound's gap is typically 0.6 to 1.1 eV too narrow, and can close."], "caution": "Some of these results are doubtful; see the notes after them.", "structure": {"cell": {"a": 7.371, "b": 6.509, "c": 6.238}, "sites": [["Cu", "2a", 0, 0.1721, 0], ["Cu", "4b", 0.2476, 0.3406, 0.4621], ["P", "2a", 0, 0.8188, 0.492], ["Se", "2a", 0, 0.1435, 0.6127], ["Se", "2a", 0, 0.8241, 0.1311], ["S", "4b", 0.2348, 0.6623, 0.6016]], "relaxed_in": "r²SCAN", "starting_structure": "a calculated one from the Materials Project"}, "values": {"host_band_gap_eV": 1.57, "stable_charges": null, "transition_levels": [{"charges": "+1/-1", "above_valence_band_eV": null, "below_conduction_band_eV": null}]}, "ground_state": {"method": "r²SCAN", "program": "our DFT code", "energy_above_hull_meV_per_atom": 19, "magnetic_order": "none"}, "notes_on_the_results": {"notes": ["Charges from +1 to −1 were calculated, in a supercell of 64 atoms whose images lie 11.6 Å apart. There, at one mean-value k-point, away from Γ, VASP relaxed ten defect structures with PBEsol, and then, with r²SCAN, the best at each charge that the defect held. A relaxation stops, often at its first step in the second functional, once it is predicted to gain under 4 meV more in the first or 8 meV in the second, and that gain is counted. One that runs out of steps may have up to 50 meV left. The size correction (after Kumagai and Oba) uses a static permittivity of 11.4 to 11.8 by axis. Of two sites it is on the one that is lowest at a charge of +1, by 0.16 eV in PBEsol. Its other charges were started only there, and on another site its levels may differ.", "VASP then ran HSE06 on three of the defect's structures and on the perfect cell, with the atoms held. Those are the states that were stable in r²SCAN or might become so, and the hybrid hasn't tested any other charge. The valence-band top is the perfect cell's highest level, moved by r²SCAN's step from its k-point to the true top, and the gap of 1.6 eV is HSE06's by our DFT code.", "As the Fermi level rises through the gap, the defect's charge seems to go from +1 to −1. (+1/−1) isn't settled: at a charge of 0, the search for a trapped electron found only one that has at most a quarter of its orbital on any one atom, and whose depth this method can't give. Whatever that state's energy, the charges +1 and −1 cross 1.46 eV above the valence-band top and 0.11 eV below the conduction-band bottom, so the donor level is at least that deep. The charge of −1 may not be stable at all, since the state at a charge of 0 may lie lower.", "Counting from the valence-band top, the study from r²SCAN's energies, in the same gap, has (+1/−1) at 1.29 eV. Not all of that study's levels are settled.", "At a charge of +1, it has 2 S at 2.48 Å and 2 Se at 2.54 to 2.59 Å, where Cu had 2 S at 2.32 Å and 2 Se at 2.42 Å. At a charge of −1, it has 2 S at 2.50 Å and 2 Se at 2.53 to 2.56 Å, where Cu had 2 S at 2.32 Å and 2 Se at 2.42 Å.", "These further numbers aren't settled. By HSE06's own states, at +1, 0 and −1, (+1/0) lies 0.01 eV inside the conduction band. The energy of an electron in a wide orbital depends on the cell. At its one k-point, the perfect crystal's lowest empty level lies 0.23 eV above the conduction-band bottom, and the electron gains up to 0.11 eV by exchange with itself."], "on_the_method": {"known_error": "Twenty donors' levels were 0.13 eV from measured ones on average, but the eight deeper than 0.1 eV were 0.3 off and the worst 1.2."}}, "run_times": {"this_property": ["Our DFT code, r²SCAN single point (16 atoms, 36 k-points): 16 s on 4 vCPUs (Intel Xeon Platinum 8488C).", "Our DFT code, HSE06 single point with band energies (16 atoms, 54 k-points, bands at 3 k-points): 4.8 min on 16 vCPUs (Intel Xeon).", "Our DFT code, r²SCAN single point with band energies (16 atoms, 64 k-points, bands at 4 k-points): 5 s on 16 vCPUs (AMD EPYC).", "Our DFT code, r²SCAN DFPT Γ-point phonons, permittivity and Born charges with their ground state (16 atoms, 96 k-points, 504-point k-mesh for the density and further k-points of its own for the field's response): 4.5 min on 16 vCPUs (AMD EPYC).", "pydefect, finite-size charge corrections, 14 runs: 2 to 5 s each on 4 vCPUs, summing to 38 s.", "Its runs, timed or not, include those on the perfect crystal, and the semilocal search for the defect's structures."]}}